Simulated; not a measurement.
{"formula": "As2Se3", "space_group": "R-3m", "property": "electronic permittivity and Born charges", "method": {"name": "HSE06 perturbation theory, with the ions held, on the structure from r²SCAN+rVV10", "program": "dft", "known_error": "In our tests of HSE06 on 19 crystals without moments, the electronic permittivity was typically 2% from the measured one, and at worst 35% too low."}, "notes": ["The indices and the reflectance, at normal incidence, hold well below the gap and above the vibrations, and the polarisability is by Clausius and Mossotti's relation. A single permittivity is a mean over directions, and the single index and the reflectance follow from the mean electronic permittivity. The principal indices are listed lowest first, and the birefringence is their spread.", "Tensors have x along a and y in the plane of a and b, and a Born tensor is that of the atom at its site's listed position, with a row for each direction of the field. An element's sites are numbered in the structure's order.", "The structure's stability wasn't tested in HSE06."], "caution": "Some of these results are doubtful; see the notes after them.", "values": {"electronic_permittivity": 25.1, "refractive_index": 5.01, "principal_refractive_indices": [3.691, 5.559, 5.559], "birefringence": 1.868, "reflectance_below_the_gap": 0.445, "electronic_polarisability_Å3_per_formula_unit": 24.5, "electronic_permittivity_tensor": [[30.9, 0, 0], [0, 30.9, 0], [0, 0, 13.6]], "born_charges_e": [{"site": "As", "mean": 6.58, "tensor": [[8.75, 0, 0], [0, 8.75, 0], [0, 0, 2.24]]}, {"site": "Se1", "mean": -5.3, "tensor": [[-6.39, 0, 0], [0, -6.39, 0], [0, 0, -3.12]]}, {"site": "Se2", "mean": -3.93, "tensor": [[-5.56, 0, 0], [0, -5.56, 0], [0, 0, -0.68]]}]}, "measured": ["Measured on As2Se3 (phase not stated): electronic permittivity 8.8 (along c, 300 K).", "Measured on As2Se3 (amorphous): refractive index 2.784 (at 8000 nm).", "Measured on As2Se3 (amorphous): refractive index 2.9 (at 1060 nm, 298 K).", "Measured on As2Se3 (amorphous): refractive index 2.8 (at 1550 nm, approximate value)."], "structure": {"cell": {"a": 3.772, "c": 28.113}, "sites": [["As", "6c", 0, 0, 0.3956], ["Se", "3a", 0, 0, 0], ["Se", "6c", 0, 0, 0.2193]], "relaxed_in": "r²SCAN+rVV10", "starting_structure": "a calculated one from the Open Quantum Materials Database"}, "ground_state": {"method": "r²SCAN+rVV10", "program": "dft", "energy_above_hull_meV_per_atom": 36, "magnetic_order": "none"}, "notes_on_the_results": {"notes": ["Where the gap without exact exchange is narrow or closed, as it is here, HSE06's electronic permittivity can be far off.", "The remaining notes are on the crystal's structure and ground state.", "The crystal lies 36 meV per atom above another structure of this formula, a measured one (COD 9011471) in space group P2_1/c.", "At its size, the gap in r²SCAN+rVV10 is typically 20 to 40% too narrow, by our tests, and can be under half the real one."]}, "run_times": {"this_property": ["HSE06 single point (5 atoms, 100 k-points): 14 s on 16 vCPUs (AMD EPYC).", "HSE06 DFPT permittivity and Born charges with their ground state (5 atoms, 100 k-points): 8.4 min on 16 vCPUs (AMD EPYC).", "HSE06 DFPT permittivity and Born charges with their ground state (5 atoms, 432 k-points, 576-point k-mesh for the field's response in a reduced basis, 3,872-point k-mesh for the sum of the electric susceptibility, 48-point k-mesh for the exact exchange in that response): 22 min on 32 vCPUs (AMD EPYC).", "Together these used 14 vCPU-hours."]}}